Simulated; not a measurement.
{"material": "amorphous Al₃₈Hf₃₂Sc₁₆Ta₁₄ oxide", "nominal_atomic_percent": {"Al": 13.57, "Hf": 11.43, "O": 64.29, "Sc": 5.71, "Ta": 5.0}, "how_its_cells_were_made": "The learned potential PET-MAD-S 1.6 cooled 6 melts of about 99 atoms (starting temperature 3800 to 4400 K) at 84 to 96 K/ps, with its pressure corrected to DFT's, to 45% of their starting temperature, and then to 300 K in a few ps. VASP, in r²SCAN+rVV10 without spin, then relaxed each glass's atoms and volume at 0 K. Springs kept the hot anions from pairing. So fast a quench leaves more disorder than a real glass has, and the composition may really crystallise or unmix.", "cell": "Number 5 of 5. One cell's values scatter about the glass's.", "atoms_in_the_cell": {"Al": 13, "Hf": 11, "O": 63, "Sc": 6, "Ta": 5}, "structure": {"method": "A learned potential's quench, last relaxed in r²SCAN+rVV10 by our DFT code.", "cubic_cell_side_angstrom": 10.635, "positions_angstrom": {"Al": [[7.42, 7.16, 2.31], [5.72, 4.65, 3.88], [6.25, 5.72, 9.95], [2.96, 4.04, 5.62], [3.22, 5.32, 0.03], [10.28, 7.65, 3.29], [8.43, 1.18, 1.22], [5.8, 2.89, 1.23], [2.67, 9.05, 6.43], [9.64, 2.63, 8.81], [9.34, 2.04, 6.22], [8.9, 6.37, 0.3], [5.78, 0.41, 10.26]], "Hf": [[10.34, 5.01, 5.61], [4.43, 6.71, 7.35], [4.16, 8.03, 0.82], [7.84, 10.01, 4.37], [1.58, 4.57, 8.31], [0.81, 10.25, 0.99], [1.31, 8.01, 9.25], [2.36, 8.89, 3.54], [10.48, 9.71, 6.14], [5.49, 7.71, 4.45], [5.78, 1.85, 6.05]], "O": [[1.1, 1.63, 0.89], [9.09, 3.53, 7.37], [7.79, 1.38, 5.44], [4.18, 8.25, 2.89], [5.29, 1.23, 4.1], [9.91, 6.35, 4.38], [1.64, 5.01, 4.84], [3.97, 2.71, 6.44], [9.41, 10.37, 0.82], [0.55, 9.88, 9.69], [9.45, 3.36, 4.9], [8.24, 8.56, 8.63], [3.56, 6.0, 1.66], [5.43, 0.23, 7.12], [0.18, 5.78, 7.55], [7.96, 0.74, 2.94], [10.62, 0.98, 5.41], [2.17, 4.1, 1.08], [1.95, 6.09, 9.69], [8.46, 9.83, 6.51], [9.0, 1.87, 10.22], [9.52, 8.99, 4.38], [4.16, 2.3, 1.77], [9.76, 1.13, 7.82], [1.73, 10.4, 7.05], [8.49, 6.17, 6.57], [6.55, 2.81, 7.64], [9.31, 2.54, 2.06], [3.02, 10.52, 4.76], [10.14, 7.14, 9.92], [3.13, 5.19, 7.04], [1.53, 6.93, 3.02], [7.06, 6.65, 0.67], [0.48, 3.36, 9.55], [3.93, 4.66, 4.05], [1.33, 8.59, 5.26], [10.59, 8.33, 7.64], [5.17, 9.56, 0.28], [6.48, 3.6, 2.65], [6.38, 6.18, 3.33], [6.55, 3.73, 5.16], [4.56, 6.53, 10.07], [6.95, 8.63, 3.12], [6.35, 9.13, 5.51], [5.75, 4.07, 10.56], [0.49, 4.35, 2.69], [9.51, 4.76, 0.54], [7.06, 0.04, 9.1], [2.32, 8.59, 0.37], [8.01, 5.84, 9.24], [4.48, 1.55, 9.79], [2.69, 10.56, 2.22], [6.67, 1.43, 0.79], [1.37, 3.29, 6.69], [5.66, 6.19, 5.82], [3.21, 3.89, 9.49], [2.52, 2.47, 4.23], [3.84, 8.0, 5.6], [9.15, 7.17, 1.95], [5.68, 5.23, 8.24], [2.84, 8.06, 7.92], [5.75, 8.1, 8.01], [0.58, 9.09, 2.59]], "Sc": [[2.87, 2.32, 0.18], [7.99, 2.64, 3.72], [4.99, 3.25, 8.73], [9.19, 10.47, 9.36], [1.89, 1.43, 6.0], [7.14, 4.66, 6.9]], "Ta": [[9.17, 6.98, 8.13], [6.77, 9.54, 7.51], [3.6, 1.23, 3.37], [0.02, 3.45, 1.08], [2.22, 5.19, 2.93]]}}, "density": {"method": "The volume that VASP's r²SCAN+rVV10 gave after the learned potential's quench.", "known_error": "It was 4% from the measured density (root mean square) in 45 oxide glasses and dense films.", "g_per_cm3": 6.21}, "thermal_conductivity": {"method": "Calculated by the harmonic theory of Allen and Feldman, in r²SCAN+rVV10 without spin, by our plane-wave PAW DFT code. That relaxed the cell's atoms again at its volume, to 0.003 eV/Å, and found its force constants by perturbation theory, at 500 eV and Γ. They were interpolated to 4×4×4 wavevectors, with the long-ranged forces of the Born charges. A mode's diffusivity sums its couplings to the others by the heat flux, and we gave that sum's delta function a Gaussian's standard deviation of 1.3 meV, which is four spacings of the lower half of the modes. The modes have Bose–Einstein statistics, and the structure is frozen at every temperature. Anharmonicity, the long free paths of sound waves, any electrons' heat and a film's interfaces are left out.", "known_error": "It usually reads low, and it failed its check on films. For about 55 bulk oxide glasses at room temperature, it gave a median 0.8 of the measured value, and 0.65 to 1.1 for eight in ten. About a quarter of those were measured as diffusivities, which we multiplied by our own heat capacities. For 19 oxide and nitride films the median was 0.8 too, but that range was 0.5 to 1.6, and it predicted the changes between one laboratory's films no better than assuming none. In–Zn and In–Ga–Zn oxides read 0.45 to 0.75, and no oxide of Hf or Zr could be checked. Other temperatures are nearly unchecked, and the cold values can be much lower still, as Si₃N₄'s was at 100 K.", "cautions": ["Some of these results are doubtful; see the notes after them."], "at_300_k_w_per_m_k": 0.855, "along_x_y_and_z_at_300_k_w_per_m_k": [0.845, 0.85, 0.869], "by_temperature_w_per_m_k": {"100 K": 0.385, "150 K": 0.553, "200 K": 0.684, "250 K": 0.782, "300 K": 0.855, "400 K": 0.948, "500 K": 1.0, "600 K": 1.03}, "notes_on_the_results": {"cautions": ["In this cell, some interpolated modes away from Γ are imaginary, and are left out."]}}, "dielectric_response": {"method": "Perturbation theory in r²SCAN+rVV10 by our DFT code, on a shifted 2×2×2 mesh, with the ions' part from the harmonic modes at Γ. One soft mode can dominate that part in a cell.", "known_error": "These weren't themselves checked against measurements. In 356 oxide cells both constants were a median 2% above those of a method in VASP, whose static constant erred by about 25% against measured oxides. That one was 1.6 to 1.8 times too high for five of nine films with much La or Zr, and only 0.4 to 0.6 of the four highest measured constants, those of Nb₂O₅, SrTa₂O₆, LaLuO₃ and a bismuth borate.", "electronic_dielectric_constant": 3.74, "static_dielectric_constant": 14.6, "mean_born_charges_e": {"Al": 3.01, "Hf": 4.76, "O": -2.24, "Sc": 3.68, "Ta": 5.49}}, "notes_on_the_results": {"remarks": ["One melt gave no relaxation. The relaxation stalled."]}, "run_times": ["r²SCAN+rVV10 relaxation, perturbation theory with a field and Allen–Feldman sums in our DFT code (98 atoms): 638 s on 16 vCPUs (AMD EPYC)."]}